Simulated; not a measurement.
{"formula": "LiBSe3", "space_group": "P-1", "property": "effective masses", "method": {"name": "r²SCAN without spin–orbit coupling or phonons, as the bare bands' conductivity masses, averaged over each edge's carriers at 300 K", "program": "The DFT code and BoltzTraP2 26.3.1", "known_error": "In our tests against HSE06 with spin–orbit coupling, r²SCAN's mean masses were 8% off for the electrons of 12 semiconductors and 13% off for the holes of nine, which were mostly too light."}, "notes": ["A carrier's mass is the harmonic mean over directions.", "The distance to the next band is the least at one k-point, among the states within 0.1 eV of the edge.", "Values are capped at 50 mₑ. A heavier mass is only rough, and the interpolation's noise can make it far too light.", "Coordinates of k are in the reciprocal axes of the conventional cell.", "The remaining notes are on the crystal's structure and ground state.", "The gap in r²SCAN is typically 20 to 30% too narrow, by our tests."], "values": {"electron_mass_mₑ": 0.56, "electron_masses_by_direction_mₑ": {"at 5° from [1−10]": 0.21, "at 3° from c": 2.1, "at 20° from [110]": 18}, "electron_density_of_states_mass_mₑ": 2.1, "effective_density_of_conduction_states_at_300_K_per_cm3": 7.7e+19, "conduction_bottom_at": "zone-boundary point k = (0, 0.5, −0.5)", "distance_to_the_next_conduction_band_eV": 0.61, "hole_mass_mₑ": 1.1, "hole_masses_by_direction_mₑ": {"at 13° from the normal to the bc plane": 0.62, "at 13° from b": 0.97, "normal to the ab plane": "over 50"}, "hole_density_of_states_mass_mₑ": 2.6, "effective_density_of_valence_states_at_300_K_per_cm3": 1.1e+20, "valence_top_at": "zone-boundary point k = (0.5, 0, −0.5)", "distance_to_the_next_valence_band_eV": 0.35}, "structure": {"cell": {"a": 4.84, "b": 6.761, "c": 7.3, "alpha": 100.28, "beta": 92.27, "gamma": 91.89}, "sites": [["Li", "2i", 0.229, 0.3033, 0.4342], ["B", "2i", 0.2268, 0.7567, 0.1737], ["Se", "2i", 0.0082, 0.0162, 0.8387], ["Se", "2i", 0.2632, 0.693, 0.4196], ["Se", "2i", 0.3767, 0.6261, 0.9432]], "relaxed_in": "r²SCAN", "starting_structure": "a calculated one from the Alexandria database"}, "ground_state": {"method": "r²SCAN", "program": "dft", "energy_above_hull_meV_per_atom": 54, "magnetic_order": "none"}, "notes_on_the_results": {"notes": ["Holes, whose edge lies at the zone-boundary point k = (0.5, 0, −0.5): 0.62 mₑ at 13° from the normal to the bc plane, 0.97 at 13° from b and 260 normal to the ab plane, with a harmonic mean of 1.14. Their density-of-states mass, with all bands and valleys, is 2.64 mₑ. At the edge's own wavevector, the next band lies 0.52 eV lower. Among the states within 0.1 eV of the edge, that vertical distance falls to about 0.35 eV."]}, "run_times": {"this_property": ["r²SCAN single point with band energies, 5 runs (10 atoms, 48 k-points): from 5 s (bands at 297 k-points) to 15 s (bands at 320 k-points) on 16 vCPUs, summing to 60 s.", "r²SCAN single point with band energies (10 atoms, 48 k-points, bands at 2 k-points): 14 s on 4 vCPUs (Intel Xeon).", "BoltzTraP2, band interpolation and Boltzmann transport (10 atoms, 3 bands, 648 irreducible k-points): 11 s on 4 vCPUs (Intel Xeon).", "Together these used 18 vCPU-minutes."]}}